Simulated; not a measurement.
{"formula": "CaTi2F10", "space_group": "C2", "property": "orbital make-up of the electronic states", "method": {"name": "r²SCAN, with Löwdin's projections of the states", "program": "our DFT code", "known_error": "In our tests on 61 crystals, our DFT code and VASP agreed within 0.05 eV on a centre and 1 point on a share nine times in ten, but another choice of orbitals often changes a share by 10 to 60% of itself, and typically moves a centre by 0.1 eV, or by 0.3 for an early metal's d and 0.7 for a metal's p."}, "notes": ["Our DFT code projects the states on free atoms' orbitals, made orthogonal by Löwdin's method, and our own script averages over energy, so counts and shares are approximate.", "A shell's centre is the mean energy of the middle 80% of its filled states, over all its element's atoms, and its marks are the means around their 10% and 90% points. Its count includes its share of the bonds, so a formally empty shell has one too.", "What a shell has below the lowest energy that is counted, as in the 2s bands of N, O and F, is left out, so its count can be short.", "Energies are from the valence-band top, and states are counted down to −12 eV. A shell may have gaps between its marks, so its centre is a mean and needn't be a level. Weight in a distant band can pull a mark far out, and the centre too.", "The shares of the highest filled and the lowest empty state are means over any states that are degenerate with them. Those within 0.3 eV can differ, since a flatter band nearby can outweigh that state.", "The rest of the states lies in shells that aren't named, such as most elements' outer s, or in no orbital, as between the atoms. Most metals' empty p shells aren't projected on, so their neighbours' counts and shares take in part of that weight.", "The empty d shell of Ca is projected on for the shares, and not for the counts.", "The d shell of Ca is wide enough to take in part of the neighbours' states, so its weight in the filled states can be too high.", "The remaining notes are on the crystal's structure and ground state.", "The gap of a halide in r²SCAN is typically 25 to 35% too narrow, by our tests."], "values": {"filled_shells": {"Ti 3d": {"electrons_per_atom": 1.7, "centre_eV": -2.66, "lower_mark_eV": -3.8, "upper_mark_eV": -1.3}, "F 2p": {"electrons_per_atom": 5.5, "centre_eV": -1.54, "lower_mark_eV": -3.2, "upper_mark_eV": -0.4}}, "shares_within_0.3_eV_of_the_valence_band_top_percent": {"F 2p": 99}, "shares_within_0.3_eV_of_the_conduction_band_bottom_percent": {"Ti 3d": 84, "F 2p": 14, "the rest": 2}, "shares_of_the_highest_filled_state_percent": {"F 2p": 100}, "shares_of_the_lowest_empty_state_percent": {"Ti 3d": 86, "F 2p": 12, "the rest": 1}}, "structure": {"cell": {"a": 9.067, "b": 6.547, "c": 7.738, "beta": 117.09}, "sites": [["Ca", "2a", 0, 0, 0], ["Ti", "4c", 0.0096, 0.4609, 0.258], ["F", "2a", 0, 0.3993, 0], ["F", "2b", 0, 0.5029, 0.5], ["F", "4c", 0.0189, 0.7309, 0.1954], ["F", "4c", 0.0181, 0.181, 0.7515], ["F", "4c", 0.2275, 0.44, 0.3844], ["F", "4c", 0.2238, 0.4902, 0.862]], "relaxed_in": "r²SCAN", "starting_structure": "a calculated one from the Materials Project"}, "ground_state": {"method": "r²SCAN", "program": "our DFT code", "energy_above_hull_meV_per_atom": 38, "magnetic_order": "none"}, "notes_on_the_results": {"notes": ["The remaining notes are on the crystal's structure and ground state.", "The crystal lies 38 meV per atom above another structure of this formula, one from our own calculations in space group Pban."]}, "run_times": {"this_property": ["Our DFT code, r²SCAN single point with density of states, 2 runs (13 atoms, 5×5×5 k-mesh, 12×12×12 k-mesh for the density of states): 49 to 64 s each on 16 vCPUs (AMD EPYC).", "Of these, the runs added for the analysis of the shells (methods run: r²SCAN) used 13 vCPU-minutes.", "Of these, the runs added for the analysis of the band edges (methods run: r²SCAN) used 17 vCPU-minutes.", "A calculation may also rest on runs that weren't added for it."]}}